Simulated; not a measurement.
{"formula": "CdSb", "space_group": "Pbca", "property": "relaxed structure and ground state", "method": {"name": "r²SCANh", "program": "dft", "in_general": "The crystal is relaxed with density functional theory in a plane-wave PAW code, using r²SCANh, a hybrid of r²SCAN with a tenth of exact exchange, with spin. DFT starts from a learned potential's guess (PET-MAD or PET-OMat) where that lies near the starting structure, and from the starting structure too where the guess goes far. A few collinear magnetic orders are tried wherever a moment survives, and the relaxation keeps the starting symmetry unless such an order lowers it. All this is at 0 K, for perfectly ordered crystals, without zero-point energy, spin–orbit coupling, a Hubbard U or long-range dispersion forces. Here r²SCAN relaxes each crystal first and searches its magnetic orders. r²SCANh then relaxes it again on a coarser k-mesh, and its energy is corrected to the usual mesh by the change that r²SCAN shows between the two. That leaves an error of about 2 meV per atom in an insulator, and up to 20 in a metal. Where both functionals give a crystal no moments and a gap of over 0.15 eV, and r²SCAN shows that the coarser mesh displaces its structure, that is corrected in the same way."}, "values": {"volume_Å3_per_atom": 29.23, "density_g_per_cm3": 6.65, "formation_energy_eV_per_atom": -0.132, "band_gap_eV": 0.71, "least_direct_gap_eV": 0.95, "magnetic_order": "none"}, "structure": {"cell": {"a": 6.527, "b": 8.314, "c": 8.617}, "sites": [["Cd", "8c", 0.0461, 0.121, 0.1336], ["Sb", "8c", 0.1389, 0.5734, 0.8973]], "relaxed_in": "r²SCANh", "starting_structure": "a measured one from the Crystallography Open Database", "before_relaxation": {"space_group": "Pbca", "cell": {"a": 6.471, "b": 8.253, "c": 8.526}, "sites": [["Cd", "8c", 0.044, 0.119, 0.128], ["Sb", "8c", 0.136, 0.572, 0.892]]}}, "measured": ["Measured at an unlisted temperature: a = 6.471 Å, b = 8.253 Å and c = 8.526 Å (Wyckoff, Crystal Structures, volume 1, 1963; COD 9008881). The relaxed volume is 2.7% larger. In the measured cell, the relaxed fractional coordinates put every atom within 0.06 Å of its measured place. One Cd atom's nearest Cd in the measured crystal lies at 2.99 Å, and in the relaxed one those two lie 3.12 Å apart. Either the calculation or the measurement may be at fault, since published coordinates are often much less sure than the cell."], "notes_on_the_results": {"notes": ["Relaxed CdSb: space group Pbca, 16 atoms in the primitive cell, 29.23 Å³ per atom, 6.65 g/cm³", "Neighbours: Cd has 4 Sb at 2.83 to 3.12 Å and 1 Cd at 3.12 Å. Sb has 1 Sb at 2.81 Å and 4 Cd at 2.83 to 3.12 Å.", "Formation energy: −0.132 eV per atom, from hcp Cd (space group P6_3/mmc) and rhombohedral Sb (space group R-3m).", "Magnetism: no moments.", "r²SCAN had relaxed the crystal to 29.41 Å³ per atom.", "Band gap (r²SCANh): 0.71 eV, indirect, from a point near k = (0.43, 0, 0) to a point near k = (0.28, 0.23, 0.13). At their nearest, the two edges' k-points lie 0.25 Å⁻¹ apart. The least direct gap is 0.95 eV, at a point near k = (0.47, 0, 0). On this structure r²SCAN's gap is 0.36 eV, and its least direct gap is 0.58 eV. Here k is in the reciprocal axes of the conventional cell."]}, "run_times": {"this_calculation": ["r²SCAN single point, 4 runs (16 atoms): from 10 s (16 k-points) to 81 s (96 k-points) on 4 vCPUs (Intel Xeon), summing to 2.6 min.", "r²SCAN single point, 3 runs (16 atoms, 128 k-points): 14 to 66 s each on 16 vCPUs (Intel Xeon), summing to 96 s.", "r²SCAN relaxation, 2 runs (16 atoms, 5 steps): 97 s (54 k-points) and 3.0 min (128 k-points) on 16 vCPUs (Intel Xeon).", "r²SCAN relaxation (16 atoms, 16 k-points, 5 steps): 91 s on 4 vCPUs (Intel Xeon).", "r²SCANh relaxation (16 atoms, 16 k-points, 4 steps): 13 min on 16 vCPUs (Intel Xeon).", "r²SCANh single point (16 atoms, 16 k-points): 1.9 min on 16 vCPUs (Intel Xeon).", "r²SCANh single point (16 atoms, 36 k-points): 1.9 min on 32 vCPUs (AMD EPYC).", "r²SCAN single point with band energies, 3 runs (16 atoms, 54 k-points): from 15 s (bands at 29 k-points) to 25 s (bands at 85 k-points) on 16 vCPUs (Intel Xeon), summing to 56 s.", "r²SCAN single point with band energies (16 atoms, 54 k-points, bands at 7 k-points): 39 s on 4 vCPUs (Intel Xeon).", "r²SCANh single point with band energies (16 atoms, 36 k-points, bands at 6 k-points): 2.4 min on 32 vCPUs (AMD EPYC).", "Together these used 8.6 vCPU-hours."]}}